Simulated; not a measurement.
{"property": "capture of carriers at a defect's level", "host": "wurtzite ZnO", "formula": "ZnO", "space_group": "P6_3mc", "defect": "N on a site of O next to a vacancy of Zn", "symbol": "N_O–v_Zn", "level": "(+2/+1)", "method": "Every value is calculated by DFT, and not measured, in our plane-wave PAW DFT code. Each is under its method's name: the screened hybrid HSE06; DD-r²SCAN, which is r²SCAN with a share of 1/ε∞ = 0.229 of unscreened exact exchange; the middle-range hybrid HISS; or plain r²SCAN, whose gap is too narrow. The cell has 140 sites, on r²SCAN's lattice, with one mean-value k-point and smooth cutoffs centred on 510 eV (HSE06 and HISS) and 540 eV (DD-r²SCAN and r²SCAN). Each charge's start came from a search of many sites, shapes and spins in r²SCAN and HSE06, on an earlier build. HSE06 relaxed those starts. To find two states that a downhill path joins, one charge's structure is then given the other charge and relaxed. Each method relaxed both states at those spins, and followed each along the line through the minima, with closed shells kept unpolarised. Lower electronic states were searched for at both minima's structures, and not at the other points. The points take a looser SCF tolerance than the default, which moved a test's energy by under 0.2 meV. Where the carrier leaves its orbital on the defect, the difference of the two curves is extended as a straight line. Levels have Kumagai and Oba's correction (Phys. Rev. B 89, 195205), and count from that method's own band edges. The ions beyond the cell are added, as a second vibration that a point charge displaces, to the relaxation energies, Huang–Rhys factors, light, barriers and cross-sections. Cross-sections follow Alkauskas, Yan and Van de Walle (Phys. Rev. B 90, 075202), on each method's anharmonic curves. All take HSE06's electron–phonon coupling with the bands within 26 meV of the edge, uncorrected for the cell's charge, and a point charge's Sommerfeld factor at HSE06's harmonic mean mass. That analysis is by our own code. There is no spin–orbit coupling, dispersion term, vibrational entropy or narrowing of the gap by vibrations.", "lab_check": {"result": "This kind missed most of the marks that were set before it was compared with measurements. Only its levels passed. The figures are HSE06's, mostly for Si, Ge and GaN, and no gate oxide or silicon nitride was checked.", "levels": "Passed in HSE06 and DD-r²SCAN, and missed in the other two. 55 of 57 were found, and missed by 0.13 eV on average (10% of the gap), and by up to 0.67. DD-r²SCAN's missed by 0.13, HISS's by 0.18 and r²SCAN's by 0.28. Differences within a host missed by 0.14 eV, which is 90% of their mean size, though those over 0.2 eV had the right sign in 93% of pairs. The only three in oxides (Ga₂O₃ and ZnO) were all about 0.4 eV too shallow (34 to 71% of their depth). HSE06's gaps of GaN and AlN are 8% too narrow, and the other hybrids' 5 to 16% too wide. Oxides' gaps may be further off.", "relaxation_energies": "Missed. 20 were too large by 0.17 eV on average (53% of the measured mean), as an offset and not a factor, and the other hybrids' were larger still. In GaN about 0.07 eV of that comes from how the measured ones are defined. Changes within a host were good to 28%, and those over 0.1 eV had the right sign in 96% of pairs. Ten phonon energies were 37% too low, largely as they leave out the ions beyond the cell.", "light": "Missed. All 16 energies were too low, by 0.45 eV on average (17%; DD-r²SCAN's missed by 12% and HISS's by 11%) and by up to 1.3 in ZnO, though changes over 0.2 eV within a host all had the right sign. Ten widths in GaN were within 11% on average, but their order was unreliable.", "cross_sections": "Missed badly. 30 of 44 got a value. The 16 that release under three times their relaxation energy were off by a median factor of 10, and by up to 10⁵. The other 14 were off by a median factor of about 6,000, and by up to 10¹⁰ or more, nearly all too low, as were all 7 at attractive centres.", "barriers": "Missed. The cross-sections' own had a value for only 11, which missed by 0.02 eV on average, or as much as their size. Of the 16 classical barriers on the curves, 8 were under 0.1 eV, and the rest were 0.12 to 2.3 eV. So a high barrier or a small cross-section here doesn't show that the real capture is slow."}, "known_error": "A random sample, of 69 levels of 25 defects, was repeated in HSE06 in a cell about twice as large, at one k-point. In gaps over 2 eV the levels moved by 0.3% of the gap on average, the relaxation energies by 1.5% of their mean and the barriers by 5% of theirs. In narrower gaps those were 1.3%, 7% and 27%, the last mostly in a few cases. Cross-sections typically moved under twofold, but at worst by over 10⁵ (in Ge). By the later, fuller set of those repeats, about one in nine distances between the minima, and one in seven Huang–Rhys factors, moved by 10% or more. Searching 26 crossings in all coordinates changed their barriers by about 20% of their mean, and lowered 5 by over 0.1 eV. In a small cell, VASP's HSE06 repeated 172 sums of the two relaxation energies to 0.3% of their mean in the wider gaps, and to 0.5% in the narrower. In one more it ended in another electronic state, and was 55% higher. A barrier that rests on an extended curve is rough. Searching 61 defects again, with three times the random moves, found a lower state at 7 of their 183 stable charges (4%).", "definitions": "Q is the mass-weighted distance along the straight line from the higher charge's minimum (x = 0) to the lower's (x = 1). A charge's relaxation energy is its energy at the other's structure above its own minimum. Its phonon energy is from the cell's curvature along Q about that minimum, and its Huang–Rhys factor counts the phonons in its relaxation. A barrier on the curves is the least classical energy at which the two states meet, with the carrier at its band's edge. Tunnelling or a crossing off the line can make a real activation energy far lower, and a repulsive centre's field adds to it. Marcus's is (released − λ)²/4λ, for the mean relaxation energy λ, where the two are within twofold. A capture is inverted if it releases more than the final charge's relaxation energy. Light's energies are vertical ones, between the level and that band's edge. They're given where they lie in the gap and both charges keep the carrier on the defect, and don't show that it glows. A width is at half height, for a Gaussian. It takes one vibration along the line for all those in the cell, and so is narrower than they would give wherever soft and stiff ones both take part. A cross-section is for direct capture by many phonons alone, into one final structure, and is the coefficient over √(3kT/m), with the density-of-states mass. It leaves out capture through excited or hydrogen-like states, other vibrations, Auger capture and light, so a real one can be far larger. The carrier is taken to be in its band, though many oxides trap holes by themselves. A host's atom between the sites, with an empty site beside it, has sometimes just swung aside by about 1 Å, with its bonds whole. A small v is a vacancy.", "notes_with_values_in_HSE06_unless_they_name_another_method": ["Some of these results are doubtful; see the notes after them."], "band_gap_eV": {"HSE06": 2.54, "DD-r²SCAN": 3.35, "HISS": 3.46, "r²SCAN": 1.26}, "level_above_valence_band_eV": {"HSE06": 1.49, "DD-r²SCAN": 1.74, "HISS": 1.95, "r²SCAN": 0.39}, "distance_between_the_minima_u½Å": {"HSE06": 12.52, "DD-r²SCAN": 12.94, "HISS": 12.72, "r²SCAN": 12.76}, "longest_move_of_an_atom_Å": {"HSE06": 1.74, "DD-r²SCAN": 1.81, "HISS": 1.8, "r²SCAN": 1.77}, "part_of_each_relaxation_energy_from_ions_beyond_the_cell_eV": 0.21, "states": [{"charge": 2, "net_spin_μB": 1, "structure_in_HSE06": "One N lies 0.78 Å from a 4-fold site of Zn, with 2 O at 1.35 to 1.38 Å. A 4-fold site of O is empty, 1.89 Å from the N. Of the host's other atoms, these have drawn apart: Zn–O from 1.97 to 2.61 Å.", "relaxation_is_a_rough_one_from_an_extended_curve_in": "r²SCAN", "relaxation_energy_eV": {"HSE06": 1.83, "DD-r²SCAN": 1.8, "HISS": 2.14, "r²SCAN": 1.45}, "phonon_energy_meV": {"HSE06": 61, "DD-r²SCAN": 61, "HISS": 65, "r²SCAN": 55}, "Huang_Rhys_factor": {"HSE06": 29.0, "DD-r²SCAN": 29.0, "HISS": 33.0, "r²SCAN": 25.0}}, {"charge": 1, "net_spin_μB": 2, "structure_in_HSE06": "One O lies 0.91 Å from a 4-fold site of Zn, with 1 N at 1.22 Å, 7 Zn at 2.68 to 3.43 Å and 4 O at 2.81 to 3.05 Å. One N lies on a 4-fold site of O, with 1 O at 1.22 Å and 3 Zn at 2.14 to 2.20 Å. A 4-fold site of O is empty, 1.88 Å from the O and 3.04 Å from the N. Those two atoms are 1.22 Å apart. Only an atom's twelve nearest neighbours are counted, and others may be as near as the last.", "relaxation_is_a_rough_one_from_an_extended_curve_in": "HSE06, DD-r²SCAN, HISS and r²SCAN", "relaxation_energy_eV": {"HSE06": 3.05, "DD-r²SCAN": 3.85, "HISS": 4.21, "r²SCAN": 2.71}, "phonon_energy_meV": {"HSE06": 26, "DD-r²SCAN": 25, "HISS": 26, "r²SCAN": 25}, "Huang_Rhys_factor": {"HSE06": 110.0, "DD-r²SCAN": 150.0, "HISS": 160.0, "r²SCAN": 100.0}}], "electron_capture": {"reaction": "N_O–v_Zn(+2) + e⁻ → N_O–v_Zn(+1)", "centre": "attractive", "energy_released_eV": {"HSE06": 1.06, "DD-r²SCAN": 1.61, "HISS": 1.51, "r²SCAN": 0.87}, "barrier_rests_on_an_extended_curve_in": "HSE06, DD-r²SCAN, HISS and r²SCAN", "Marcus's_barrier_eV": {"HSE06": 0.2, "HISS": 0.22, "r²SCAN": 0.18}, "no_cross_section": "No usable electron–phonon coupling was obtained."}, "hole_capture": {"reaction": "N_O–v_Zn(+1) + h⁺ → N_O–v_Zn(+2)", "centre": "repulsive", "energy_released_eV": {"HSE06": 1.49, "DD-r²SCAN": 1.74, "HISS": 1.95, "r²SCAN": 0.39}, "barrier_rests_on_an_extended_curve_in": "HSE06, DD-r²SCAN, HISS and r²SCAN", "barrier_on_the_curves_eV": {"HSE06": "0.2 to 0.5, by where the extension begins", "DD-r²SCAN": "0.4 to 0.6, by where the extension begins", "HISS": 0.04}, "Marcus's_barrier_eV": {"HSE06": 0.09, "HISS": 0.12, "r²SCAN": 0.34}, "no_cross_section": "No usable electron–phonon coupling was obtained."}, "agreement_between_methods": {"the_level_lies": {"in the gap's upper half": "HSE06, DD-r²SCAN and HISS", "in the gap's lower half": "r²SCAN"}, "the_lower_barrier_on_the_curves_is": {"the hole's": "HISS and r²SCAN"}, "the_electron's_capture_is": {"not inverted": "HSE06, DD-r²SCAN, HISS and r²SCAN"}, "the_hole's_capture_is": {"not inverted": "HSE06, DD-r²SCAN, HISS and r²SCAN"}, "range_of_λ_among_the_hybrids_as_percent_of_its_mean": 26}, "atoms_in_HSE06": {"orbital_that_takes_the_carrier": "By Löwdin's projections at x = 0.5 and one k-point, which can make like atoms differ, it has 42% on N1 (mostly p), 28% on O1 (mostly p) and 16% on O2 (mostly p), and 1% on the half of the atoms that is furthest from the defect.", "bonds_and_near_distances_that_change_most_Å_from_+2_to_+1": ["O1–N1 1.353 → 3.413", "Zn6–O2 2.187 → 3.964", "Zn2–N1 3.753 → 2.196", "Zn3–N1 3.695 → 2.156", "Zn4–O2 2.097 → 3.075", "Zn5–O2 2.295 → 3.244"], "columns": "atom | place at x = 0, in Å from the defect's middle | move to x = 1, in Å | moments at x = 0 and 1, in μB | Bader charges likewise", "nearest_atoms": ["N1 | -0.84 0.10 0.43 | 1.47 -0.25 -0.89 | 0.63 0.78 | 0.24 -0.29", "O1 | -0.91 0.52 1.71 | 0.13 0.32 0.76 | 0.16 0.01 | -0.83 -1.28", "O2 | -2.10 -0.09 -0.11 | 1.56 0.16 -0.10 | 0.12 0.85 | -0.86 -0.42", "Zn1 | 0.77 -2.26 0.31 | 0.09 0.11 -0.03 | 0.01 0.08 | 1.28 1.29", "Zn2 | 2.79 1.06 0.30 | -0.36 -0.16 -0.06 | 0.00 0.07 | 1.27 1.30", "Zn3 | 0.84 -0.08 -2.86 | 0.00 -0.02 0.25 | 0.00 0.08 | 1.28 1.30", "Zn4 | -2.41 -2.12 0.27 | 0.06 -0.22 0.07 | 0.02 0.01 | 1.32 1.27", "O3 | -0.77 2.85 -0.46 | -0.02 0.02 -0.03 | 0.01 0.01 | -1.28 -1.28", "Zn5 | -2.32 -0.07 -2.40 | -0.05 -0.01 -0.50 | 0.00 0.01 | 1.32 1.28", "Zn6 | -4.00 0.92 0.27 | -0.34 0.15 0.08 | 0.01 0.00 | 1.32 1.26"]}, "curves_in_HSE06": {"columns": "x | Q in u½Å | the cell's energy in eV above its own minimum, of N_O–v_Zn(+2) | of N_O–v_Zn(+1). Brackets mark a point that the curve leaves out, as one charge's electrons are changing their state there or before it, and a dash one that wasn't obtained.", "points": ["-0.16 | -2.06 | 2.645 | (3.773)", "-0.09 | -1.13 | 0.617 | (1.749)", "-0.07 | -0.86 | 0.332 | (1.465)", "0.00 | 0.00 | 0.000 | (1.133)", "0.10 | 1.25 | 0.366 | (1.496)", "0.20 | 2.50 | 0.991 | (2.113)", "0.30 | 3.76 | 1.493 | (2.538)", "0.40 | 5.01 | 1.751 | 2.118", "0.50 | 6.26 | 1.817 | 1.638", "0.60 | 7.51 | 1.767 | 1.172", "0.70 | 8.77 | (1.571) | 0.745", "0.80 | 10.02 | (1.449) | 0.377", "0.90 | 11.27 | (1.470) | 0.108", "1.00 | 12.52 | (1.626) | 0.000", "1.12 | 14.00 | (1.961) | 0.195", "1.20 | 15.06 | (2.436) | 0.625", "1.29 | 16.22 | – | 1.413", "1.39 | 17.42 | – | 2.593"]}, "host_crystal": {"primitive_cell_Å": ["3.2354 0.0000 0.0000", "-1.6177 2.8020 0.0000", "0.0000 0.0000 5.2115"], "supercell_matrix": [[2, 4, -1], [1, -3, -1], [-4, -3, -1]], "nearest_image_Å": 12.4, "means_over_directions_in_r²SCAN": {"optical_permittivity": 4.36, "static_permittivity": 9.08, "mean_longitudinal_optical_phonon_meV": 70}, "masses_of_one_band_and_valley_in_HSE06": {"electron": {"density_of_states": 0.25, "harmonic_mean": 0.25}, "hole": {"density_of_states": 1.7, "harmonic_mean": 0.7}}}, "notes_on_the_results": {"notes_with_values_in_HSE06_unless_they_name_another_method": ["The search for starts, in HSE06 or r²SCAN, met a state well under its own lowest N_O–v_Zn(+2), at this charge or another, in which the host had rearranged further or another defect had formed. That state wasn't taken as a start.", "In N_O–v_Zn(+2) an atom has taken another's site.", "When the search's N_O–v_Zn(+2), which is 0.41 eV above the lowest, was given an electron, it relaxed to a state 1.24 eV above the lowest N_O–v_Zn(+1).", "In HSE06, DD-r²SCAN, HISS and r²SCAN the carrier changes its orbital on the defect between the minima. The curves keep to one orbital, so barriers beyond that change are less sure.", "In HSE06, HISS and r²SCAN a curve has a hump between the minima, so the straight line is a poor path, and its barriers, phonon energies and cross-sections may be far off.", "In DD-r²SCAN an atom moves by over 0.6 Å, so one straight vibration describes the change only roughly."]}, "run_times": ["HSE06 relaxation and search for lower electronic states in our DFT code, 4 runs (139 atoms): 20 to 78 s each on one H100.", "HSE06 in our DFT code: both charges' relaxations, the points of both curves, and the searches for lower electronic states (139 atoms): 262 s on one H100.", "HSE06 relaxation of the perfect supercell, and band edges in the primitive cell, in our DFT code (140 atoms): 13 s on one H200.", "DD-r²SCAN in our DFT code: both charges' relaxations, the points of both curves, and the searches for lower electronic states (139 atoms): 340 s on one H100.", "DD-r²SCAN relaxation of the perfect supercell, and band edges in the primitive cell, in our DFT code (140 atoms): 17 s on one H200.", "HISS in our DFT code: both charges' relaxations, the points of both curves, and the searches for lower electronic states (139 atoms): 310 s on one H100.", "HISS relaxation of the perfect supercell, and band edges in the primitive cell, in our DFT code (140 atoms): 26 s on one H200.", "r²SCAN in our DFT code: both charges' relaxations, the points of both curves, and the searches for lower electronic states (139 atoms): 1,216 s on 32 vCPUs (Intel Xeon 6975P-C).", "r²SCAN relaxation of the perfect supercell, and band edges in the primitive cell, in our DFT code (140 atoms): 12 s on 32 vCPUs (AMD EPYC)."]}